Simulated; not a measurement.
{"formula": "K2YPuO6", "space_group": "Fm-3m", "property": "electric field gradients and quadrupole couplings", "method": {"name": "r²SCAN+U (U = 1 eV on Pu)", "program": "dft", "known_error": "In our tests on 74 crystals, none a known magnet or with a U, 83 quadrupole couplings lay typically 10% from the measured ones, but small ones can be far off, and in four salts with nearly degenerate d orbitals Fe's Mössbauer splittings were mostly 1.6 to 3 times too large."}, "notes": ["The gradients are for atoms at rest. Vzz is the tensor's principal value of largest size. A coupling is the size of eQVzz/h, for the isotope's tabulated quadrupole moment Q (Stone, IAEA, INDC(NDS)-0833, 2021).", "Spin–orbit coupling is left out, which can move the gradients at and beside Pu. In our tests it moved some heavy elements' by next to nothing, and Bi's in Bi₂Se₃ by over half.", "The gradients are those of the magnetic state, whose order, uneven filling of the orbitals or slight distortion can give a site a gradient or an asymmetry that the structure's symmetry forbids. Where it makes a site's atoms differ, the largest is given. An NQR line leaves out the hyperfine field of that order, which would split it.", "The remaining notes are on the crystal's structure and ground state.", "With spin–orbit coupling a gap in r²SCAN+U is usually too narrow, so it needn't be nearer the real one than the gap without.", "r²SCAN+U can choose the wrong magnetic order, or give one to a crystal that really has none."], "caution": "The crystal's structure or ground state is in some doubt; see the notes after the results.", "structure": {"cell": {"a": 8.486}, "sites": [["K", "8c", 0.25, 0.25, 0.25], ["Y", "4a", 0, 0, 0], ["Pu", "4b", 0.5, 0.5, 0.5], ["O", "24e", 0.2642, 0, 0]], "relaxed_in": "r²SCAN+U (U = 1 eV on Pu)", "starting_structure": "a calculated one from the Alexandria database"}, "values": {"sites": {"K": {"Vzz_1e21_V_per_m2": 0.0}, "Y": {"Vzz_1e21_V_per_m2": -0.005, "asymmetry": 0.0}, "Pu": {"Vzz_1e21_V_per_m2": 0.0}, "O": {"Vzz_1e21_V_per_m2": 4.85, "asymmetry": 0.0, "Vzz_axis": "along ⟨100⟩ (towards a neighbouring Pu)", "isotope": "17O", "quadrupole_coupling_size_MHz": 3.0, "highest_NQR_line_MHz": 0.901}}}, "ground_state": {"method": "r²SCAN+U", "program": "dft", "energy_above_hull_meV_per_atom": 0, "magnetic_order": "antiferromagnetic"}, "notes_on_the_results": {"notes": ["Among the atoms of O, Vzz lies along 3 different directions.", "By Löwdin's projections, O's p orbital along the axis of Vzz holds 1.50 electrons, and the two across it 1.66 each on average. These counts move charge from anions to cations, so they compare only between sites with like neighbours, and to about 0.03 electron. In our tests an imbalance of under 0.2 electron followed the gradient poorly.", "The remaining notes are on the crystal's structure and ground state.", "The ground state's moments on plutonium are the spins alone, without the orbital moments that spin–orbit coupling brings. The real moments on plutonium, and their order, may be quite different, or they may vanish.", "The electrons with a U may settle in several states, and this is the lowest that a search found in this cell."]}, "run_times": {"this_property": ["r²SCAN+U single point with electric field gradients (20 atoms, 108 k-points, spin-polarised): 28 s on 16 vCPUs (Intel Xeon).", "r²SCAN+U single point (20 atoms, 108 k-points, spin-polarised): 26 s on 16 vCPUs (Intel Xeon).", "Together these used 14 vCPU-minutes."]}}